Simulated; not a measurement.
{"formula": "HfTi4Nb2", "space_group": "R-3m", "property": "Bader charges", "method": {"name": "r²SCAN, with Bader's analysis of the density", "program": "our DFT code", "known_error": "In our tests on over 100 crystals, our DFT code's and VASP's mean charges of an element differed by 0.01 e in the median, and by about 0.3 e at most, in perchlorates, where our DFT code's match a calculation with all the electrons."}, "notes": ["Sites are numbered by element in the order of the structure's list, and are given only where an element's atoms differ by 0.05 e or more.", "A Bader charge is not an oxidation state: in a salt it's usually smaller, and in an alloy it also counts how the atoms share the space.", "Our own script averages the atoms' charges, and gives any maximum of the density on a bond between two like atoms of a non-metal or metalloid to those atoms.", "Electrons between the atoms, as in an electride, count as an atom's unless the density has a maximum there.", "The values leave out spin–orbit coupling.", "The remaining notes are on the crystal's structure and ground state.", "r²SCAN can give a metal moments that are too large, or that the real one lacks, and can choose the wrong order."], "structure": {"cell": {"a": 4.672, "c": 20.427}, "sites": [["Hf", "3a", 0, 0, 0], ["Ti", "6c", 0, 0, 0.2833], ["Ti", "6c", 0, 0, 0.4289], ["Nb", "6c", 0, 0, 0.1473]], "relaxed_in": "r²SCAN", "starting_structure": "a calculated one from the Alexandria database"}, "values": {"mean_charges_e": {"Hf": -0.27, "Ti": 0.49, "Nb": -0.85}, "charges_of_unlike_sites_e": {"Ti1": 0.32, "Ti2": 0.66}, "mean_basin_volumes_Å3": {"Hf": 22.9, "Ti": 14.9, "Nb": 23.1}}, "ground_state": {"method": "r²SCAN", "program": "our DFT code", "energy_above_hull_meV_per_atom": 81, "magnetic_order": "antiferromagnetic"}, "run_times": {"this_property": ["Our DFT code, r²SCAN single point with Bader charges (14 atoms, 432 k-points, spin-polarised): 41 s on 16 vCPUs (Intel Xeon)."]}}